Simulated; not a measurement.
{"material": "amorphous Al₂O₃", "defect": "Ba in place of Al", "method": "These results are calculated by density functional theory, in the hybrid HSE06 unless a key names another functional. The film is modelled by 6 periodic cells, with no surface, which were chosen from 8 for a low energy and a wide gap. First the learned potential PET-MAD-S 1.6 quenched them from the melt at about 60 K/ps, with springs to keep hot anions from pairing. r²SCAN then aged each by keeping whichever of over 100 local disturbances lowered it, and r²SCAN+rVV10 relaxed it to zero stress. Plain r²SCAN then relaxed its atoms once more. Each site is a random Al atom of a cell. The film only relaxes about the defect, and isn't melted or annealed with it, so an impurity that was there during growth may be bonded otherwise. Our plane-wave PAW DFT code relaxed each charge at fixed volume and spin, first in r²SCAN (500 eV) from distorted starts and from the neighbouring charges' structures, and then in HSE06 (450 eV) from the best of those, at the k-point (¼, ¼, ¼), with Γ too for the band edges. Spin–orbit coupling and zero-point motion are left out. Charged cells have Kumagai and Oba's correction, and vertical levels that of Gake et al., both in our own code, with the film's dielectric constants from perturbation theory in r²SCAN, at Γ in one to three of its cells.", "known_error": "In our tests, mostly on vacancies, H and main-group guests in oxides and nitrides, a site's thermodynamic level in HSE06 moved by 0.05 eV in VASP at the same structures (root mean square), by 0.2 in a cell four times as large, and by 0.2 with 60% more starts, which moved a mean of six sites by 0.1. Most hardly moved, and a few by 1 eV or more. Those starts moved HSE06's vertical levels by 0.4 eV, and formation energies in both HSE06 and r²SCAN by 0.2, apart from two sites in Si₃N₄. Where we compared them, HSE06's gaps of such cells lay from about 1.5 eV under measured ones (SiO₂ and AlN) to about 1 over (Nb₂O₅), so whether a level near an edge is in a real film's gap isn't settled.", "check_against_measurements": "In HSE06, eleven vertical levels in amorphous oxides were 0.9 eV from measured absorption, photoemission and detrapping energies (root mean square), which misses our bar of 0.6, though an absorption also has the attraction that these leave out. The error in a change was 1.2 eV, against 2.1 for predicting none. HSE06's thermodynamic levels in two silicate glasses failed against redox potentials in melts: under 80% of pairs were in order, and changes were worse than predicting none. A melt compensates each charge and these cells don't, and the errors follow the defect's charge, by about 1 eV for each unit.", "definitions": "A level is the Fermi level at which two relaxed charges are equal in energy, whatever barrier lies between them. A vertical level keeps the atoms of its first charge, and has no attraction between electron and hole. Each method's edges are its own highest filled and lowest empty levels of the same cell with nothing added. They can be tail states, and they and the film's own traps can lie on the miscoordinated atoms that a fast quench leaves. U is the level at which a charge gains an electron less that at which it loses one. It is given only at sites where every carrier is on or beside the defect, and the spin on the Ba changes in both steps with no bond between anions made or broken, so its mean needn't be the difference of the mean levels. A carrier counts as spread if under about half of it lies in a sphere of 15 atoms' volume. So small a cell can't hold a shallow, hydrogen-like state. A state with no unpaired electron is spin-restricted. Each method has its own state of each charge, which is the lowest that it found, except that one with a spread carrier has to be 0.7 eV lower to count, and one with a carrier trapped elsewhere 0.5 eV. Charges that weren't tried can be lower, as the film itself can trap further carriers. A bond is any contact within 0.45 Å of the covalent radii's sum that no third atom bridges at over 80°. Formation energies have the Fermi level at the method's own valence edge, and exchange atoms with bcc Ba and fcc Al. They leave out what the glass itself gained, where undoing the defect shows a gain. If the Ba held all the change, its formal valence would be the charge plus 3. An atom's spin or share is that in its Voronoi cell.", "charges_tried": ["0", "−1"], "site": "2 of 6", "place_angstrom": [9.51, 4.34, 10.03], "bonds_of_the_Al_that_was_there_in_r2scan": "O at 1.84, O at 1.84, O at 1.86, O at 1.88, O at 1.88 Å", "the_host_cells_atoms_by_number_of_bonds_in_r2scan": {"Al": {"4": 15, "5": 23, "6": 6}, "O": {"3": 53, "4": 13}}, "structure_before_relaxing_made_from_the_r2scan_host": {"lattice_angstrom": [[10.613, 0.201, -0.081], [0.205, 10.437, 0.081], [-0.082, 0.079, 10.507]], "positions_angstrom": {"Al1": [0.09, 1.56, 0.84], "Al2": [10.36, 4.73, 2.03], "Al3": [6.08, 9.12, 5.41], "Al4": [9.08, 7.19, 0.72], "Al5": [10.92, 10.19, 6.19], "Al6": [1.1, 4.56, 4.69], "Al7": [6.62, 8.23, 0.24], "Al8": [9.06, 8.56, 5.36], "Al9": [1.17, 6.33, 0.69], "Al10": [4.14, 3.89, 6.07], "Al11": [7.08, 5.2, 1.77], "Al12": [8.58, 2.74, 2.85], "Al13": [2.58, 0.48, 10.49], "Al14": [2.22, 7.5, 3.26], "Al15": [2.23, 0.08, 2.8], "Al16": [2.49, 2.92, 2.47], "Al17": [5.13, 1.25, 6.06], "Al18": [7.21, 7.86, 8.08], "Al19": [0.53, 5.56, 7.91], "Al20": [8.42, 10.6, 7.16], "Al21": [1.73, 3.21, 9.79], "Al22": [7.7, 0.56, 4.2], "Al23": [4.94, 3.39, 0.65], "Al24": [4.23, 6.46, 1.15], "Al25": [4.42, 6.78, 4.52], "Al26": [8.57, 10.39, 1.24], "Al27": [3.4, 0.84, 7.99], "Al28": [3.11, 9.39, 5.75], "Al29": [7.22, 7.48, 3.51], "Al30": [3.38, 5.25, 9.05], "Al31": [4.31, 8.61, 8.99], "Al32": [5.32, 0.55, 1.58], "Al33": [9.28, 2.84, 5.79], "Al34": [1.35, 7.0, 5.89], "Al35": [0.6, 8.96, 0.97], "Al36": [8.89, 1.88, 8.99], "Al37": [0.77, 8.59, 8.83], "Al38": [8.07, 4.79, 7.88], "Al39": [5.87, 0.5, 9.29], "Al40": [1.98, 2.05, 5.36], "Al41": [5.67, 2.74, 3.42], "Al42": [5.21, 6.2, 7.2], "Al43": [8.29, 5.3, 4.63], "O44": [8.32, 8.74, 7.01], "O45": [2.55, 9.13, 3.89], "O46": [5.61, 7.96, 4.1], "O47": [4.9, 7.86, 0.37], "O48": [7.68, 9.16, 4.2], "O49": [2.32, 1.61, 3.64], "O50": [1.3, 4.11, 2.92], "O51": [4.42, 4.56, 7.69], "O52": [2.65, 3.84, 5.13], "O53": [8.09, 3.51, 9.12], "O54": [4.93, 5.49, 5.53], "O55": [3.56, 0.18, 1.6], "O56": [6.92, 5.65, 3.52], "O57": [7.93, 7.68, 9.81], "O58": [6.89, 6.04, 7.9], "O59": [4.64, 10.19, 5.4], "O60": [0.76, 0.08, 1.77], "O61": [8.58, 7.0, 4.72], "O62": [9.1, 1.82, 7.19], "O63": [3.36, 1.94, 6.51], "O64": [9.35, 4.43, 3.54], "O65": [6.83, 9.94, 0.89], "O66": [7.57, 0.63, 8.7], "O67": [8.4, 4.39, 6.17], "O68": [5.33, 2.82, 5.15], "O69": [6.1, 9.01, 8.99], "O70": [10.71, 7.76, 10.08], "O71": [4.14, 6.87, 8.51], "O72": [3.13, 7.54, 5.64], "O73": [3.75, 6.57, 2.88], "O74": [10.49, 2.8, 9.6], "O75": [10.85, 8.54, 5.49], "O76": [1.85, 2.16, 0.93], "O77": [9.48, 8.92, 1.32], "O78": [8.15, 2.31, 4.53], "O79": [1.4, 6.33, 4.22], "O80": [1.78, 4.55, 8.55], "O81": [2.77, 6.14, 10.64], "O82": [0.5, 5.4, 6.19], "O83": [0.35, 2.83, 5.37], "O84": [1.73, 7.82, 1.67], "O85": [5.88, 7.9, 6.69], "O86": [1.59, 0.27, 5.76], "O87": [7.36, 7.29, 1.71], "O88": [10.36, 6.49, 1.81], "O89": [0.6, 4.6, 0.35], "O90": [8.48, 0.91, 2.59], "O91": [5.16, 1.19, 7.84], "O92": [9.6, 5.42, 8.55], "O93": [9.32, 0.88, 0.03], "O94": [9.36, 10.47, 5.44], "O95": [4.26, 3.12, 2.33], "O96": [1.21, 7.22, 7.77], "O97": [6.96, 3.41, 2.33], "O98": [9.81, 3.02, 1.61], "O99": [6.74, 0.37, 5.86], "O100": [2.28, 1.61, 9.1], "O101": [5.49, 5.13, 0.93], "O102": [5.94, 1.0, 3.18], "O103": [5.6, 1.76, 0.26], "O104": [8.56, 5.19, 0.74], "O105": [3.3, 9.5, 7.62], "O106": [3.5, 3.78, 10.14], "O107": [4.25, 10.33, 9.73], "O108": [1.6, 9.6, 10.1], "O109": [10.49, 9.99, 7.86], "Ba110": [9.51, 4.34, 10.03]}}, "gap_in_hse06_ev": 5.55, "gap_in_r2scan_ev": 4.45, "levels": [{"charges": "0/−1", "above_valence_edge_in_hse06_ev": 1.31, "below_conduction_edge_in_hse06_ev": 4.24, "above_valence_edge_in_r2scan_ev": 0.56, "notes_on_hse06": ["Here a carrier lies mainly on the film's atoms beyond the defect's first neighbours at charge 0, in a trap that the film has anyway or that the defect made."]}], "states_in_hse06": [{"charge": "0", "unpaired_electrons": 1, "carriers": "some trapped elsewhere in the film", "lowest_of_the_charges_tried_at_fermi_levels": "below 1.31 eV", "formation_energy_in_r2scan_ev": 4.58, "bonds_of_the_added_Ba": "O at 2.44, O at 2.45, O at 2.58, O at 2.77, O at 2.87, O at 2.97, O at 3.10, O at 3.12 Å", "atoms_with_most_spin": [{"atom": "O88", "spin": 0.58, "from_the_added_atom_angstrom": 4.6, "bonds": "Al at 1.85, Al at 1.90, Al at 1.98 Å"}, {"atom": "O89", "spin": 0.41, "from_the_added_atom_angstrom": 3.8, "bonds": "Al at 1.82, Al at 1.88, Al at 2.06 Å"}], "other_minima": [{"uncorrected_energy_over_this_in_hse06_ev": 0.5, "unpaired_electrons": 1}, {"uncorrected_energy_over_this_in_hse06_ev": 0.96, "unpaired_electrons": 1, "carriers": "on or beside the defect"}], "unpaired_electrons_tried_in_either_method": [1], "starts": {"HSE06": 3, "r²SCAN": 13}, "largest_force_ev_per_angstrom": 0.008, "relaxed_positions_of_atoms_that_moved_over_0.15_angstrom": {"Al1": [0.24, 1.52, 0.81], "Al2": [10.28, 4.61, 1.85], "Al4": [9.29, 6.33, -0.2], "Al5": [10.84, 10.33, 6.37], "Al7": [6.72, 8.13, 0.22], "Al11": [7.0, 5.35, 1.85], "Al13": [2.81, 0.05, 10.58], "Al14": [2.2, 7.52, 3.43], "Al15": [2.4, 0.1, 2.77], "Al16": [2.4, 3.03, 2.63], "Al19": [0.57, 5.45, 8.04], "Al20": [8.28, 10.59, 6.98], "Al21": [1.89, 2.94, 9.78], "Al23": [4.8, 3.44, 0.83], "Al26": [8.65, 10.24, 1.43], "Al27": [3.55, 0.78, 8.08], "Al29": [7.18, 7.61, 3.43], "Al31": [4.23, 8.53, 9.15], "Al32": [5.49, 0.59, 1.56], "Al33": [9.21, 2.93, 6.08], "Al35": [0.4, 8.86, 1.2], "Al36": [9.79, 0.9, 8.83], "Al37": [1.21, 8.43, 8.93], "Al38": [8.28, 5.01, 7.51], "Al39": [6.06, 0.19, 9.13], "Al43": [8.39, 5.48, 4.38], "O48": [7.53, 9.24, 4.18], "O50": [1.17, 4.22, 2.93], "O53": [8.35, 3.29, 7.69], "O55": [3.76, 0.15, 1.65], "O56": [6.85, 5.77, 3.6], "O60": [1.25, -0.02, 1.31], "O61": [8.73, 7.16, 4.4], "O62": [9.57, 1.28, 7.02], "O64": [9.26, 4.48, 3.3], "O65": [6.97, 9.95, 0.79], "O66": [7.81, 0.51, 8.65], "O67": [8.72, 4.76, 5.86], "O69": [6.15, 8.85, 8.93], "O70": [10.82, 7.96, 10.17], "O74": [10.66, 2.33, 9.52], "O75": [10.9, 8.57, 5.81], "O76": [1.78, 2.47, 1.04], "O77": [9.59, 8.98, 2.05], "O79": [1.25, 6.37, 4.31], "O80": [1.74, 4.37, 8.71], "O82": [0.67, 5.34, 6.33], "O84": [1.65, 7.78, 1.83], "O87": [7.13, 7.27, 1.71], "O88": [10.2, 6.43, 1.55], "O89": [0.33, 4.94, 0.26], "O90": [8.37, 1.03, 2.56], "O91": [5.31, 1.15, 7.83], "O92": [9.52, 5.77, 8.54], "O93": [9.62, 0.39, 0.12], "O94": [9.38, 10.37, 5.24], "O95": [4.17, 3.2, 2.48], "O96": [1.4, 7.03, 7.91], "O97": [6.94, 3.49, 2.45], "O98": [9.8, 2.85, 1.58], "O100": [2.41, 1.3, 9.32], "O103": [5.7, 1.96, 0.47], "O104": [8.29, 5.09, 0.65], "O105": [3.45, 9.51, 7.61], "O107": [4.58, 10.35, 9.79], "O108": [2.54, 8.92, 9.94], "O109": [10.93, 9.97, 8.2], "Ba110": [7.83, 3.01, 10.06]}}, {"charge": "−1", "unpaired_electrons": 0, "lowest_of_the_charges_tried_at_fermi_levels": "above 1.31 eV", "formation_energy_in_r2scan_ev": 5.14, "correction_included_in_hse06_ev": -0.15, "bonds_of_the_added_Ba": "O at 2.39, O at 2.46, O at 2.59, O at 2.77, O at 2.84, O at 2.93, O at 3.00, O at 3.10 Å", "other_minima": [{"uncorrected_energy_over_this_in_hse06_ev": 0.26, "unpaired_electrons": 0}], "unpaired_electrons_tried_in_either_method": [0], "starts": {"HSE06": 2, "r²SCAN": 9}, "largest_force_ev_per_angstrom": 0.04, "relaxed_positions_of_atoms_that_moved_over_0.15_angstrom": {"Al1": [0.2, 1.41, 0.8], "Al2": [10.46, 4.51, 1.79], "Al3": [6.0, 9.15, 5.27], "Al4": [9.08, 6.35, -0.2], "Al5": [10.81, 10.32, 6.36], "Al8": [9.13, 8.61, 5.22], "Al9": [1.18, 6.19, 0.63], "Al11": [6.93, 5.36, 1.8], "Al13": [2.75, 0.16, 10.56], "Al16": [2.41, 2.92, 2.63], "Al19": [0.59, 5.46, 8.03], "Al20": [8.25, 10.61, 6.95], "Al23": [4.75, 3.47, 0.85], "Al26": [8.62, 10.23, 1.4], "Al27": [3.52, 0.84, 8.11], "Al29": [7.18, 7.6, 3.39], "Al31": [4.18, 8.56, 9.13], "Al33": [9.18, 2.94, 6.07], "Al35": [0.36, 8.66, 1.2], "Al36": [9.76, 0.9, 8.81], "Al37": [1.2, 8.43, 8.93], "Al38": [8.32, 5.03, 7.51], "Al39": [6.02, 0.21, 9.1], "Al43": [8.43, 5.48, 4.31], "O48": [7.52, 9.24, 4.15], "O49": [2.21, 1.53, 3.71], "O53": [8.36, 3.31, 7.68], "O55": [3.71, 0.12, 1.66], "O60": [1.13, -0.18, 1.33], "O61": [8.74, 7.17, 4.36], "O62": [9.53, 1.27, 7.0], "O64": [9.3, 4.47, 3.22], "O65": [6.92, 9.97, 0.76], "O66": [7.76, 0.51, 8.6], "O67": [8.67, 4.76, 5.83], "O69": [6.08, 8.89, 8.89], "O70": [10.82, 7.9, 10.11], "O74": [10.62, 2.31, 9.53], "O75": [10.86, 8.58, 5.77], "O76": [1.85, 2.16, 1.13], "O77": [9.51, 8.92, 1.98], "O79": [1.27, 6.32, 4.33], "O80": [1.82, 4.38, 8.52], "O83": [0.28, 2.87, 5.5], "O84": [1.53, 7.53, 1.81], "O85": [5.94, 7.89, 6.54], "O87": [7.1, 7.29, 1.67], "O88": [10.1, 6.18, 1.25], "O89": [0.93, 4.4, 0.37], "O90": [8.37, 1.02, 2.53], "O92": [9.57, 5.72, 8.64], "O93": [9.51, 0.41, 0.08], "O94": [9.36, 10.38, 5.21], "O95": [4.16, 3.17, 2.51], "O96": [1.39, 7.07, 7.87], "O98": [9.8, 2.82, 1.55], "O100": [2.38, 1.42, 9.32], "O101": [5.3, 5.16, 1.08], "O103": [5.65, 1.99, 0.48], "O104": [7.96, 5.11, 0.4], "O105": [3.44, 9.56, 7.61], "O107": [4.54, 10.42, 9.8], "O108": [2.52, 9.01, 9.93], "O109": [10.9, 9.97, 8.19], "Ba110": [7.81, 2.95, 10.05]}}]}